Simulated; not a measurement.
{"material": "amorphous SiO₂/largely crystalline HfO₂ with an oxide layer of 75% Dy and 25% Zr", "family": "dipole layers between amorphous silica and largely crystalline hafnia", "design": {"dopant": "Dy", "codopant": "Zr", "share": 25}, "added_cations_1e14_per_cm2": {"Dy": 5.44, "Zr": 1.81}, "method": "Learned potentials made this structure. NEP89 quenched the two films, and PET-MAD relaxed them, and then, with every mass set to 25 u, melted the middle of the stack at 5000 K, held it at 3200 K for 4.5 ps, cooled it to 1400 K in 9 ps and then to 100 K, and relaxed it. r²SCAN in our DFT code at 500 eV (PAW, Γ point, dipole correction) then relaxed it for up to 12 steps, towards 0.12 eV/Å. Atoms tagged 0 stayed where the potentials put them, and those tagged 2 moved as one body. The undoped stacks' and crystalline oxides' values were calculated beforehand in our DFT code, with the same PAW files. A threshold shift is the vacuum step of a blank, which is the same stack with a layer of HfO₂, less this stack's. The learned potential is poor for open 4f shells, so it melted Y in place of Dy, and only the DFT relaxation tells the two apart. There Dy is trivalent, with its 4f electrons held in the core, so their levels are left out of the gap.", "check_against_measurements": "This method missed its check: for six elements, differences between mean shifts were 0.32 V off, where 0.25 was allowed and predicting no change gives 0.44. That supports a large change's direction, and not its size. The other quantities are unchecked. Measured with Dy alone, in other stacks: about −0.25 V from a 1 nm cap, of which an unknown share reached the interface (Van Elshocht et al., Journal of Vacuum Science and Technology B 27, 209, 2009). No measured shift was compared for Zr.", "limits": "There is no silicon channel, gate metal or fixed charge, and the layer was put at the interface by hand. The potentials have no explicit long-range electrostatics. PET-MAD's energies favour large dipoles more than r²SCAN's do, so it probably exaggerates differences between layers. The slab's free faces can set its gap. The melt's height is fixed by an assumed volume for each oxide, which the added thickness mostly repeats.", "note": "This is one small glass. Its step scatters from glass to glass by 0.6 to 1.2 V, depending on the layer, so only the mean of many is a prediction. A state's shares are as our DFT code divides it among the atoms, and another division would give other shares.", "caution": "Some of these results are doubtful; see the notes after them.", "zero_of_the_shifts": "The blank only adds HfO₂ to HfO₂, which should shift nothing, yet its vacuum step lies 0.26 ± 0.05 V from that of the stack with no layer, for an unknown cause. So the zero of these shifts is unsure by about that much, and those from the blank were mostly more negative than the measured ones.", "threshold_shift_of_all_cells_V": {"mean": -0.361, "standard_error": 0.074, "cells": 127, "mean_from_the_stack_with_no_layer": -0.1}, "r2SCAN": {"vacuum_step_hafnia_less_silica_eV": -0.766, "slab_gap_eV": 4.16, "highest_filled_state_shares": {"O": 0.94, "Si": 0.0, "Hf": 0.01, "Dy": 0.04, "Zr": 0.0}, "lowest_empty_state_shares": {"O": 0.5, "Si": 0.03, "Hf": 0.04, "Dy": 0.43, "Zr": 0.01}, "threshold_shift_V": -1.161, "largest_force_left_eV_per_angstrom": 0.06, "dopants": {"Dy": {"effective_coordination_number": 5.13, "oxygen_bond_angstrom": 2.279, "share_of_its_oxygens_on_Si": 0.27, "share_of_its_oxygens_on_Hf": 0.55}, "Zr": {"effective_coordination_number": 4.99, "oxygen_bond_angstrom": 2.05, "share_of_its_oxygens_on_Si": 0.2, "share_of_its_oxygens_on_Hf": 0.5}}, "Si_O_Si_bridges": 45, "oxygens_on_one_Si": 6, "O_O_bonds": 0}, "structure_from_the_learned_potentials": {"cell_angstrom": [10.5, 10.5, 29.0], "elements": "O O O O Si O O Si Si Si O O Si O O O O Si Si O O O O O Si Si O Si O O O O O Si Si Si O Si Si Si Si O O O O O O Si O O O O O O O O O O Si Si Si O O Si O O Si O O O Si O O O O O Hf O O Hf O O O O Hf O O O O O O O Hf O Hf O Hf O O Hf O O Hf Hf Hf Hf O Hf Hf O O Hf O O Hf O O O O O O Hf Hf O Hf O O O O O Hf Hf Hf O O Hf O Hf O O Hf O O O Dy O O O Dy Dy O Dy Zr O O O Dy Zr O O O Dy O O O", "tags": "101101000001100010010001011001010111111110001101100101011110111010010001211112222122122111112211122211121112211212122121211121121212222212211222111111111111111111111", "positions_angstrom": [[1.671, 6.418, 10.808], [8.428, 9.501, 7.39], [1.135, 2.455, 9.68], [3.714, 6.697, 12.248], [6.46, 1.243, 5.913], [8.554, 7.855, 12.096], [7.334, 5.438, 5.63], [0.918, 10.482, 6.427], [5.293, 10.36, 8.158], [8.407, 6.592, 6.088], [3.147, 2.494, 5.996], [9.322, 5.208, 13.076], [7.239, 7.994, 11.252], [2.041, 4.934, 5.966], [6.105, 4.55, 7.88], [6.341, 0.931, 7.506], [5.149, 0.018, 9.728], [0.314, 2.493, 8.24], [7.405, 8.448, 8.085], [1.668, 9.91, 10.002], [0.814, 1.424, 7.15], [8.409, 8.034, 5.258], [5.873, 8.886, 7.696], [4.493, 5.384, 9.925], [0.693, 5.272, 6.834], [4.906, 9.475, 10.92], [6.184, 2.005, 12.373], [3.574, 0.929, 6.041], [9.287, 2.164, 8.633], [5.554, 3.072, 9.983], [3.861, 0.274, 7.517], [3.733, 10.12, 11.819], [2.281, 0.068, 5.529], [0.415, 9.326, 9.148], [2.117, 7.085, 12.238], [9.412, 4.49, 11.629], [4.281, 2.358, 14.136], [0.546, 6.365, 9.637], [8.937, 1.097, 9.811], [5.66, 1.574, 13.872], [2.145, 10.079, 11.536], [7.872, 6.982, 7.58], [10.147, 10.115, 5.479], [5.003, 0.852, 5.243], [6.234, 9.195, 11.787], [10.436, 7.853, 9.562], [0.218, 3.897, 7.499], [6.777, 2.57, 10.974], [1.618, 1.061, 12.008], [9.927, 5.966, 6.063], [1.153, 6.205, 8.062], [6.29, 6.641, 11.357], [7.592, 0.254, 5.253], [4.411, 8.074, 10.232], [3.555, 4.084, 8.007], [7.399, 1.282, 10.185], [1.351, 6.608, 13.579], [8.012, 3.669, 11.237], [0.645, 2.1, 11.216], [6.264, 4.364, 6.248], [4.719, 6.616, 10.926], [9.599, 10.199, 9.422], [9.925, 5.311, 10.27], [4.898, 4.13, 8.92], [9.705, 1.398, 11.2], [6.743, 2.852, 5.798], [3.355, 4.049, 6.381], [0.253, 3.472, 12.037], [0.94, 9.397, 7.631], [4.732, 4.597, 5.693], [8.635, 9.6, 5.78], [7.49, 8.385, 9.687], [4.591, 9.548, 21.942], [9.131, 4.213, 16.206], [9.165, 9.438, 14.578], [5.942, 4.279, 19.869], [9.691, 4.354, 18.306], [7.36, 0.802, 23.701], [2.062, 9.546, 21.735], [0.82, 2.548, 23.324], [7.359, 7.804, 23.713], [5.951, 7.962, 19.606], [7.359, 4.297, 23.707], [4.916, 4.302, 23.75], [4.422, 0.832, 18.298], [4.916, 7.796, 23.752], [4.595, 2.55, 21.936], [8.385, 9.406, 17.935], [8.477, 0.793, 20.038], [8.468, 4.366, 20.054], [3.191, 4.331, 20.066], [3.619, 0.904, 16.368], [6.065, 2.549, 23.33], [9.838, 9.548, 21.944], [4.477, 4.342, 18.381], [1.262, 1.944, 15.054], [6.976, 2.513, 19.694], [4.918, 0.801, 23.752], [7.311, 6.057, 21.752], [6.063, 9.548, 23.333], [8.463, 6.152, 18.104], [0.688, 7.861, 19.557], [9.714, 0.906, 18.361], [0.814, 6.049, 23.326], [1.758, 2.606, 19.617], [1.82, 9.589, 19.565], [0.5, 9.797, 17.82], [3.476, 7.798, 22.221], [6.059, 6.049, 23.333], [0.653, 4.329, 19.883], [3.113, 6.044, 18.044], [8.724, 7.8, 22.235], [3.299, 9.476, 18.168], [7.309, 9.55, 21.748], [7.124, 6.09, 19.622], [4.594, 6.051, 21.933], [10.172, 4.302, 23.754], [9.281, 0.954, 16.396], [2.113, 7.802, 23.699], [5.962, 0.641, 19.697], [9.84, 6.052, 21.94], [1.781, 6.038, 19.618], [7.226, 9.501, 19.614], [0.717, 0.805, 19.853], [3.48, 4.3, 22.218], [2.29, 9.093, 15.108], [0.316, 2.6, 18.102], [2.066, 2.551, 21.735], [3.207, 7.72, 20.054], [2.113, 4.296, 23.692], [4.428, 7.668, 18.285], [3.481, 0.799, 22.218], [8.727, 4.301, 22.233], [10.173, 0.8, 23.753], [9.842, 2.552, 21.94], [0.818, 9.546, 23.325], [8.465, 7.82, 20.107], [8.73, 0.8, 22.23], [2.113, 0.797, 23.689], [5.658, 2.529, 18.064], [9.832, 7.743, 18.006], [2.063, 6.055, 21.74], [10.17, 7.797, 23.757], [7.315, 2.554, 21.746], [2.068, 6.735, 15.881], [5.532, 10.462, 14.292], [3.234, 0.859, 20.004], [0.52, 5.93, 17.938], [7.591, 10.325, 15.761], [0.072, 3.738, 14.66], [10.471, 7.61, 16.07], [9.716, 7.451, 13.8], [3.099, 2.845, 15.703], [4.712, 4.077, 16.328], [8.209, 2.678, 18.135], [4.183, 7.672, 16.247], [0.507, 10.334, 15.535], [4.127, 9.611, 15.618], [5.671, 9.886, 17.22], [1.647, 8.694, 12.253], [5.71, 5.994, 18.099], [6.993, 3.504, 16.386], [1.898, 4.548, 15.463], [3.064, 2.713, 18.02], [6.881, 1.953, 14.935]]}, "structure_after_r2SCAN": {"cell_angstrom": [10.5, 10.5, 29.0], "elements": "O O O O Si O O Si Si Si O O Si O O O O Si Si O O O O O Si Si O Si O O O O O Si Si Si O Si Si Si Si O O O O O O Si O O O O O O O O O O Si Si Si O O Si O O Si O O O Si O O O O O Hf O O Hf O O O O Hf O O O O O O O Hf O Hf O Hf O O Hf O O Hf Hf Hf Hf O Hf Hf O O Hf O O Hf O O O O O O Hf Hf O Hf O O O O O Hf Hf Hf O O Hf O Hf O O Hf O O O Dy O O O Dy Dy O Dy Zr O O O Dy Zr O O O Dy O O O", "tags": "101101000001100010010001011001010111111110001101100101011110111010010001211112222122122111112211122211121112211212122121211121121212222212211222111111111111111111111", "positions_angstrom": [[1.701, 6.371, 10.729], [8.428, 9.501, 7.39], [1.139, 2.398, 9.673], [3.677, 6.684, 12.242], [6.46, 1.243, 5.913], [8.534, 7.96, 12.103], [7.334, 5.438, 5.63], [0.918, 10.482, 6.427], [5.293, 10.36, 8.158], [8.407, 6.592, 6.088], [3.147, 2.494, 5.996], [9.3, 5.304, 12.855], [7.22, 8.036, 11.256], [2.041, 4.934, 5.966], [6.105, 4.55, 7.88], [6.341, 0.931, 7.506], [5.113, 0.016, 9.723], [0.314, 2.493, 8.24], [7.405, 8.448, 8.085], [1.701, 9.912, 10.002], [0.814, 1.424, 7.15], [8.409, 8.034, 5.258], [5.873, 8.886, 7.696], [4.519, 5.362, 9.955], [0.693, 5.272, 6.834], [4.872, 9.477, 10.912], [6.393, 2.064, 12.165], [3.574, 0.929, 6.041], [9.287, 2.164, 8.633], [5.538, 3.01, 9.877], [3.861, 0.274, 7.517], [3.7, 10.115, 11.82], [2.281, 0.068, 5.529], [0.446, 9.328, 9.152], [2.08, 7.046, 12.151], [9.4, 4.527, 11.468], [4.573, 2.899, 13.743], [0.551, 6.374, 9.588], [8.95, 1.076, 9.782], [5.889, 1.995, 13.68], [2.118, 10.056, 11.554], [7.872, 6.982, 7.58], [10.147, 10.115, 5.479], [5.003, 0.852, 5.243], [6.195, 9.216, 11.78], [10.459, 7.865, 9.575], [0.218, 3.897, 7.499], [6.854, 2.589, 10.751], [1.515, 1.008, 12.054], [9.927, 5.966, 6.063], [1.153, 6.205, 8.062], [6.284, 6.673, 11.376], [7.592, 0.254, 5.253], [4.384, 8.063, 10.238], [3.555, 4.084, 8.007], [7.395, 1.238, 10.02], [1.248, 6.552, 13.444], [8.055, 3.71, 10.959], [0.612, 2.092, 11.206], [6.264, 4.364, 6.248], [4.719, 6.614, 10.94], [9.635, 10.194, 9.422], [9.934, 5.308, 10.112], [4.898, 4.13, 8.92], [9.656, 1.421, 11.196], [6.743, 2.852, 5.798], [3.355, 4.049, 6.381], [0.266, 3.525, 11.925], [0.94, 9.397, 7.631], [4.732, 4.597, 5.693], [8.635, 9.6, 5.78], [7.484, 8.398, 9.686], [5.072, 10.334, 21.427], [9.557, 5.074, 15.717], [9.307, 9.844, 14.235], [6.417, 5.06, 19.339], [10.133, 5.147, 17.8], [7.841, 1.588, 23.186], [2.543, 10.333, 21.22], [1.301, 3.335, 22.809], [7.84, 8.591, 23.198], [6.422, 8.64, 19.313], [7.84, 5.084, 23.193], [5.397, 5.089, 23.235], [4.936, 1.562, 17.944], [5.397, 8.583, 23.238], [5.076, 3.337, 21.422], [8.802, 10.144, 17.426], [8.946, 1.567, 19.474], [8.941, 5.128, 19.545], [3.656, 5.098, 19.57], [4.343, 1.628, 16.006], [6.546, 3.335, 22.815], [10.319, 10.334, 21.43], [4.952, 5.118, 17.869], [1.723, 2.496, 14.749], [7.479, 3.302, 19.196], [5.399, 1.587, 23.238], [7.792, 6.844, 21.237], [6.544, 10.334, 22.818], [8.92, 6.932, 17.61], [1.164, 8.636, 19.115], [10.157, 1.722, 17.799], [1.296, 6.835, 22.811], [2.197, 3.398, 19.12], [2.243, 10.383, 19.057], [0.877, 10.552, 17.33], [3.958, 8.585, 21.706], [6.54, 6.836, 22.818], [1.106, 5.112, 19.375], [3.58, 6.787, 17.601], [9.205, 8.587, 21.72], [3.63, 10.222, 17.571], [7.79, 10.336, 21.233], [7.579, 6.86, 19.127], [5.075, 6.837, 21.418], [10.653, 5.089, 23.24], [9.613, 1.648, 15.829], [2.594, 8.588, 23.184], [6.428, 1.475, 19.369], [10.321, 6.839, 21.425], [2.258, 6.804, 19.15], [7.588, 10.272, 19.082], [1.159, 1.605, 19.309], [3.961, 5.086, 21.703], [2.566, 9.742, 14.566], [0.773, 3.403, 17.558], [2.547, 3.338, 21.22], [3.684, 8.536, 19.552], [2.594, 5.082, 23.178], [4.948, 8.483, 17.889], [3.963, 1.585, 21.704], [9.209, 5.087, 21.718], [10.654, 1.587, 23.238], [10.323, 3.339, 21.426], [1.299, 10.333, 22.81], [8.963, 8.626, 19.558], [9.211, 1.586, 21.715], [2.594, 1.583, 23.174], [6.142, 3.243, 17.608], [10.241, 8.555, 17.649], [2.545, 6.842, 21.225], [10.652, 8.583, 23.242], [7.796, 3.341, 21.232], [2.404, 7.254, 15.653], [5.82, 10.905, 14.128], [3.669, 1.575, 19.527], [0.997, 6.729, 17.463], [7.887, 10.88, 15.421], [0.51, 4.318, 14.302], [10.901, 8.393, 15.682], [9.762, 7.704, 13.784], [3.482, 3.429, 15.364], [5.203, 4.783, 15.861], [8.689, 3.472, 17.601], [4.546, 8.352, 15.847], [0.702, 10.81, 15.009], [4.257, 10.22, 15.308], [6.149, 10.376, 17.275], [1.582, 8.646, 12.205], [6.163, 6.812, 17.612], [7.401, 4.173, 15.862], [2.315, 5.107, 15.283], [3.54, 3.438, 17.584], [7.142, 2.47, 14.642]]}, "notes_on_the_results": {"known_limit": "Where our DFT code holds a lanthanide's 4f shell in the core, it uses pslibrary's PAW files with an added f projector. That projector was set by agreement with VASP, so a repeat in VASP isn't wholly independent. "}, "run_times": ["melt and quench of 2 cells with the learned potential PET-MAD, 64 runs (165 atoms): 3,005 to 5,240 s each on 4 vCPUs (AMD EPYC).", "r²SCAN relaxation in our DFT code, 128 runs (165 atoms): 149 to 958 s each on 16 vCPUs (AMD EPYC, Intel Xeon).", "HSE06 single point in our DFT code, 4 runs (165 atoms): 611 to 1,019 s each on 16 vCPUs (AMD EPYC, Intel Xeon)."]}